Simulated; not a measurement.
{"formula": "C20H20AsF6O4S8", "space_group": "P-1", "property": "optical response and colour of a metal", "method": {"name": "r²SCAN+rVV10", "program": "dft", "known_error": "In our tests on 21 metals, its reflectance near 633 nm missed the measured one by 4 percentage points in the median, but by 19 to 28 in copper, TiN and AuAl₂, and in an earlier test by 38 in VN."}, "notes": ["The spectrum is that of independent particles, without local fields or spin–orbit coupling. The free electrons' damping isn't calculated, but taken as 0.1 eV. The transitions between bands are smeared by 0.1 eV, and their lifetimes, which would smooth peaks and dips, are left out.", "A reflectance is a flat surface's at normal incidence, and the colour is that of its mirror reflection in daylight. They and ε are means over polarisations. The film is free-standing and has that mean ε, and the sunlight is AM1.5G. The sphere is far smaller than the wavelength, and a value for a range is a mean over photon energy. The dip is the lowest clear local minimum from 390 to 750 nm, and its place is only rough.", "The lowest plasmon is taken as the first energy at which ε₁ rises through zero with an ε₂ under 2, or under 5 if that zero is sharp. The strongest peak of energy loss can lie far higher."], "structure": {"cell": {"a": 6.872, "b": 7.514, "c": 14.005, "alpha": 98.44, "beta": 92, "gamma": 114.6}, "sites": [["C", "2i", 0.0975, 0.135, 0.6985], ["C", "2i", 0.1764, 0.3114, 0.6494], ["C", "2i", 0.2399, 0.6538, 0.0871], ["C", "2i", 0.2519, 0.5038, 0.5057], ["C", "2i", 0.2604, 0.5598, 0.2344], ["C", "2i", 0.2676, 0.5052, 0.6911], ["C", "2i", 0.2689, 0.5571, 0.416], ["C", "2i", 0.3151, 0.591, 0.7967], ["C", "2i", 0.3478, 0.7539, 0.2777], ["C", "2i", 0.4344, 0.843, 0.1294], ["H", "2i", 0.0745, 0.9567, 0.3228], ["H", "2i", 0.0923, 0.6748, 0.0921], ["H", "2i", 0.1196, 0.1784, 0.7772], ["H", "2i", 0.181, 0.041, 0.6784], ["H", "2i", 0.2223, 0.6761, 0.8177], ["H", "2i", 0.2534, 0.6029, 0.0119], ["H", "2i", 0.2762, 0.4736, 0.84], ["H", "2i", 0.4189, 0.1794, 0.8734], ["H", "2i", 0.4465, 0.9629, 0.0917], ["H", "2i", 0.4858, 0.6918, 0.815], ["As", "1a", 0, 0, 0], ["O", "2i", 0.2245, 0.4954, 0.1381], ["O", "2i", 0.4158, 0.9086, 0.2299], ["S", "2i", 0.1432, 0.2585, 0.5223], ["S", "2i", 0.1848, 0.382, 0.3091], ["S", "2i", 0.3397, 0.6777, 0.6123], ["S", "2i", 0.3786, 0.8061, 0.4035], ["F", "2i", 0.1536, 0.0734, 0.112], ["F", "2i", 0.1615, 0.8884, 0.9534], ["F", "2i", 0.1693, 0.2211, 0.9637]], "relaxed_in": "r²SCAN+rVV10", "starting_structure": "a measured one from the Crystallography Open Database"}, "values": {"unscreened_plasma_energy_of_free_electrons_eV": 0.78, "least_unscreened_plasma_energy_over_polarisations_eV": 0.01, "polarisation_of_plasmon_and_onset": "in the direction in which the crystal conducts best", "lowest_plasmon_eV": 0.76, "interband_onset_eV": 7.98, "width_of_clear_window_above_plasmon_eV": 7.22, "reflectance_percent": {"450 nm": 16, "550 nm": 11, "633 nm": 8, "650 nm": 7}, "permittivity_at_633_nm": {"ε1": 3.2, "ε2": 0.07}, "dip_in_reflectance": {"wavelength_nm": 670, "reflectance_percent": 6}, "interband_ε2": {"0.5 eV": 0.02, "0.75 eV": 0.58, "1 eV": 0.67, "1.25 eV": 0.8, "1.5 eV": 2.3, "2 eV": 0.07, "3 eV": 2.1, "5 eV": 2.3}, "colour_CIELAB": {"L*": 39, "a*": -1, "b*": -12, "C*": 12}, "sunlight_absorbed_by_an_opaque_piece_percent": 87, "daylight_through_a_10_nm_film_percent": 95, "width_of_hyperbolic_range_eV": 0.4, "absorption_of_a_small_sphere_in_water_um2_per_um3": {"400 to 700 nm": 4.5, "700 to 1350 nm": 3.0}, "mean_interband_ε2_from_800_to_2500_nm": 0.8}, "ground_state": {"method": "r²SCAN+rVV10", "program": "dft", "energy_above_hull_meV_per_atom": 249, "magnetic_order": "none"}, "notes_on_the_results": {"notes": ["The free electrons' plasma energy is 0.78 eV (1.3 along a, 0.5 at 24° from b and 0.0 perpendicular to the ab plane). The plasmon is given for light polarised in the direction in which the crystal conducts best. With the transitions between bands, the lowest plasmon lies at 0.76 eV, where that polarisation's ε₁ rises through zero and ε₂, with the free electrons' part, is 0.36.", "Up to 8 eV, the mean ε₂ of the transitions between bands has 5 peaks, of which the lowest in energy and the most prominent are 2.9 at 1.6 eV, 2.4 at 2.9 eV, 2.3 at 5.0 eV and 4.1 at 5.8 eV. For light polarised in the direction in which the crystal conducts best, the ε₂ of the transitions between bands first reaches 1 at 7.98 eV. It stays under 1 from the plasmon up to 7.98 eV, which is a clear window of 7.22 eV.", "At 633 nm, depending on the polarisation, the reflectance runs from 5 to 13%, a contrast of 8 points.", "Between 0.5 and 5 eV, a small sphere of it in water absorbs with its most prominent peak at 0.51 eV, where its cross-section for each volume is 15 μm² per μm³ and ε is −3.2 + 1.2i for the polarisation that absorbs most. The sphere's plasmon needs ε₁ near −3.5 and a small ε₂.", "From 0.3 eV, the lowest energy that is looked at, to 0.70 eV the crystal is hyperbolic: ε₁ is negative for one polarisation and positive for another, and in both larger in size than ε₂. The loss matters least at 0.44 eV, where ε is −5.1 + 1.8i along a and 6.2 + 0.04i at 9° from c. Its upper end is set by the negative ε₁, and just beyond it ε is −0.42 + 0.45i along a.", "The remaining notes are on the crystal's structure and ground state.", "The ground state's Fermi level lies about 2.0 eV above a gap of about 0.7 eV, with 7 electrons between them for every 59 atoms, and about 0.2 eV below a gap of about 1.1 eV, with 1 hole between them for every 59 atoms."]}, "run_times": {"this_property": ["r²SCAN+rVV10 single point with independent-particle optics (59 atoms, 120 k-points, 60-point k-mesh for the optics, 326 bands, k·p interpolation between the k-points): 2.7 min on 16 vCPUs (AMD EPYC)."]}}